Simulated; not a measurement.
{"formula": "Nb2WCr", "space_group": "P4/mmm", "property": "plasma frequency and Fermi velocity", "method": {"name": "r²SCAN", "program": "The DFT code and BoltzTraP2 26.3.1", "known_error": "In our tests on 28 metals, its plasma frequencies missed the measured ones by 13% in the median and were mostly too high, most of all in the magnets Fe and FeSn, at 1.7 and 2.6 times the measured."}, "notes": ["BoltzTraP2 interpolated the bands from 1012 irreducible k-points. The sums over the Fermi surface are at 300 K, without spin–orbit coupling. The plasma frequency is Drude's, unscreened. All electrons are taken to have one mean free path λ, which isn't calculated. Correlations that make electrons heavier are left out.", "These are the figures of the magnetic order that is given, and can change much with that order.", "The remaining notes are on the crystal's structure and ground state.", "r²SCAN puts the magnetic metals Cr, Fe and Co too low in energy beside many of their compounds, so one that has been made can seem unstable, most of all where that element is among its competing phases.", "r²SCAN can give a metal moments that are too large, or that the real one lacks, and can choose the wrong order."], "values": {"plasma_frequency_eV": 6.15, "rms_fermi_velocity_1e5_m_per_s": 5.14, "resistivity_times_mean_free_path_1e-16_ohm_m2": 7.54, "lowest_plasma_frequency_eV": 4.75, "highest_plasma_frequency_eV": 6.74, "resistivity_times_mean_free_path_along_best_axis_1e-16_ohm_m2": 6.24, "resistivity_times_mean_free_path_along_worst_axis_1e-16_ohm_m2": 12.9}, "structure": {"cell": {"a": 3.17, "c": 6.347}, "sites": [["Nb", "2g", 0, 0, 0.2566], ["W", "1c", 0.5, 0.5, 0], ["Cr", "1d", 0.5, 0.5, 0.5]], "relaxed_in": "r²SCAN", "starting_structure": "a calculated one from the Alexandria database"}, "ground_state": {"method": "r²SCAN", "program": "dft", "energy_above_hull_meV_per_atom": 124, "magnetic_order": "antiferromagnetic"}, "notes_on_the_results": {"notes": ["The plasma frequency is 6.74 eV in the ab plane and 4.75 along c, with a root mean square of 6.15. On their own k-mesh, these sums have 0.87 states per eV and atom at the Fermi level.", "The resistivity times λ is 6.24 × 10⁻¹⁶ Ω m² in the ab plane and 12.9 along c, with a harmonic mean of 7.54."]}, "run_times": {"this_property": ["r²SCAN single point with band energies, 8 runs (8 atoms, 1,734 k-points, spin-polarised): from 15 s (bands at 180 k-points) to 30 s (bands at 320 k-points) on 16 vCPUs, summing to 3.3 min.", "BoltzTraP2, band interpolation and Boltzmann transport, 4 runs (8 atoms, 18 bands): from 9 s (77 irreducible k-points) to 22 s (1,012 irreducible k-points) on 4 vCPUs (Intel Xeon), summing to 54 s.", "Together these used 57 vCPU-minutes."]}}